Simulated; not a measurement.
{"formula": "AgNbMoO6", "space_group": "P-31c", "property": "Bader charges", "method": {"name": "r²SCAN, with Bader's analysis of the density", "program": "our DFT code", "known_error": "In our tests on over 100 crystals, our DFT code's and VASP's mean charges of an element differed by 0.01 e in the median, and by about 0.3 e at most, in perchlorates, where our DFT code's match a calculation with all the electrons."}, "notes": ["A Bader charge is not an oxidation state: in a salt it's usually smaller, and in an alloy it also counts how the atoms share the space.", "Our own script averages the atoms' charges, and gives any maximum of the density on a bond between two like atoms of a non-metal or metalloid to those atoms.", "The remaining notes are on the crystal's structure and ground state.", "r²SCAN puts Cu's and Ag's filled d levels too high, so such a compound's gap is typically 0.8 to 1.5 eV too narrow, and can close."], "values": {"mean_charges_e": {"Ag": 0.88, "Nb": 2.84, "Mo": 2.82, "O": -1.09}, "mean_basin_volumes_Å3": {"Ag": 17.5, "Nb": 9.1, "Mo": 8.6, "O": 13.5}}, "structure": {"cell": {"a": 5.216, "c": 9.868}, "sites": [["Ag", "2b", 0, 0, 0], ["Nb", "2c", "1/3", "2/3", 0.25], ["Mo", "2d", "2/3", "1/3", 0.25], ["O", "12i", 0.0093, 0.3834, 0.6412]], "relaxed_in": "r²SCAN", "starting_structure": "a calculated one from the Alexandria database"}, "ground_state": {"method": "r²SCAN", "program": "our DFT code", "energy_above_hull_meV_per_atom": 87, "magnetic_order": "none"}, "run_times": {"this_property": ["Our DFT code, r²SCAN single point with Bader charges (18 atoms, 196 k-points): 18 s on 4 vCPUs (AMD EPYC)."]}}